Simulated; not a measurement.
{"material": "NbCrN on AlSb(001)", "family": "metallic compounds on III–V and II–VI semiconductors", "design": {"semiconductor": "AlSb", "face": "(001)", "contact": "NbCrN"}, "name": "NbCrN on AlSb(001)", "semiconductor": "AlSb", "semiconductor_face": "(001)", "contact": "NbCrN", "contact_structure": "relaxed from COD 1528599", "contact_space_group": "P4/nmm", "spin": "none, so any magnetic order is left out", "terminating_element": null, "segregated_element": null, "method": "Periodic cells of alternating semiconductor and contact, each with two interfaces and its own orientation of the contact, which takes the strain. The learned potential PET-MAD chose each cell's endings and arrangement. Our DFT code then relaxed all but the semiconductor's middle in r²SCAN (PAW, 480 eV). A barrier joins r²SCAN's Fermi level to the bulk's HSE06 band edges through the electrostatic potential in that middle, with spin–orbit coupling in the valence edge. It and the interface energy are means of the cell's two interfaces. The interface energy is against the bulk semiconductor and the strained contact, whose strain energy is the learned potential's, at the chemical potentials given, and against the pure element for any added atoms. A relaxation has settled once its forces are under 0.12 eV/Å and the next step promises under 0.03 eV, or once they are under 0.35 eV/Å and two steps have gained under 0.03 eV.", "check_against_measurements": {"summary": "This method failed its comparison with measurements on such contacts. Against 47 published barriers of cleanly laid contacts on III–V crystals, nearly all pure metals and two on an antimony-covered face, it was 0.30 eV off (root mean square), and 0.19 eV too low on average. The difference between two contacts on one crystal was 0.22 eV off, which is worse than the 0.17 eV of predicting none, though the difference between two semiconductors under one metal did beat that. These compounds, the ordered alloys and interface energies are unchecked. So these values are this method's, and aren't known to be a real contact's.", "properties": {}}, "notes": ["with one cell, the barrier is that of the arrangement found, and another search could give a different one", "every interface is clean and at 0 K; the search lets the outer 3 to 4 Å of each crystal mix, which for a reactive metal can take up most or all of the contact, as that may be only 11 Å thick", "the search is short and can miss the lowest arrangement, and the barriers have no image lowering or band bending", "the k-mesh is shifted to leave out the zone's centre, so states at a band's very edge aren't sampled; a negative barrier means that the Fermi level lies in the band, and its size is rough", "VASP supplied the band edges' small steps from the k-mesh to the true extrema, and the spin–orbit shift"], "caution": "Some of these results are doubtful; see the notes after them.", "electron_barrier_eV": 1.2, "hole_barrier_eV": 0.37, "hse06_band_gap_eV": 1.57, "interface_energy_J_per_m2": 0.32, "values_are": "means over the cells", "cells_without_a_result": 0, "barrier_standard_error_eV": 0.43, "barrier_standard_error_is": "from the difference between a cell's two interfaces", "chemical_potentials_against_the_elements_eV": {"Al": -0.27, "Sb": -0.27, "Nb": -0.89, "Cr": -0.89, "N": -0.89}, "cells": [{"contact_face": "(001)", "contact_strains_percent": [2.7, 2.7], "area_angstrom2": 38.2, "formula": "Al17Cr16N26Nb24Sb16", "electron_barrier_eV": 1.2, "hole_barrier_eV": 0.37, "interface_energy_J_per_m2": 0.32, "rough_electron_barriers_at_the_semiconductors_upper_and_lower_faces_from_the_field_in_its_middle_eV": [1.63, 0.76], "k_mesh": [4, 4, 1], "largest_force_eV_per_angstrom": 0.141, "relaxation_settled": true, "thickest_mixed_layer_angstrom": 0.1, "contact_atoms": 66, "contact_atoms_over_3.6_angstrom_from_the_semiconductors": 52, "structure_from_the_learned_potential": {"lattice_angstrom": [[4.37, 4.37, 0.0], [-4.37, 4.37, 0.0], [-0.352, 2.217, 44.946]], "species": ["Nb", "Nb", "Nb", "Nb", "N", "N", "N", "N", "Nb", "Nb", "Nb", "N", "N", "Nb", "N", "N", "N", "Al", "Al", "Sb", "Sb", "Al", "Al", "Sb", "Sb", "Al", "Al", "Sb", "Sb", "Al", "Al", "Sb", "Sb", "Al", "Al", "Sb", "Sb", "Al", "Al", "Sb", "Sb", "Al", "Al", "Sb", "Sb", "Al", "Al", "Sb", "Sb", "N", "Al", "Nb", "N", "N", "Nb", "Nb", "N", "N", "Nb", "N", "N", "N", "N", "Nb", "Nb", "Nb", "Nb", "Cr", "Cr", "Cr", "Cr", "Cr", "Cr", "Cr", "Cr", "Nb", "Nb", "Nb", "Nb", "N", "N", "N", "N", "N", "N", "N", "N", "Nb", "Nb", "Nb", "Nb", "Cr", "Cr", "Cr", "Cr", "Cr", "Cr", "Cr", "Cr"], "cartesian_positions_angstrom": [[-1.919, 2.19, -16.244], [-1.971, 6.56, -16.162], [-4.144, 4.403, -16.13], [0.224, 4.35, -16.13], [0.27, 6.56, -15.972], [0.213, 2.19, -15.973], [-1.963, 4.349, -15.955], [2.407, 4.399, -15.955], [0.097, 6.564, -13.925], [2.412, 4.173, -13.894], [-1.958, 4.584, -13.893], [0.234, 4.393, -13.857], [-4.137, 4.362, -13.854], [0.369, 2.19, -13.646], [-2.049, 2.19, -13.59], [-1.79, 6.564, -12.937], [0.088, 2.191, -11.751], [-1.715, 2.196, -11.656], [1.821, 2.195, -11.199], [-2.197, 4.265, -10.032], [2.172, 4.493, -10.03], [-0.013, 4.386, -8.504], [-0.013, 8.726, -8.502], [0.021, 2.186, -6.968], [-0.018, 6.556, -6.946], [-2.185, 2.185, -5.408], [2.185, 2.185, -5.408], [-2.185, 4.37, -3.863], [2.185, 4.37, -3.863], [0.0, 0.0, -2.318], [0.0, 4.37, -2.318], [0.0, 2.185, -0.772], [0.0, 6.555, -0.772], [2.185, 6.555, 0.772], [2.185, 2.185, 0.772], [-2.185, 4.37, 2.318], [2.185, 4.37, 2.318], [0.0, 0.0, 3.863], [0.0, 4.37, 3.863], [0.0, 2.185, 5.408], [0.0, 6.555, 5.408], [-2.189, 2.284, 6.961], [2.177, 2.095, 7.005], [2.232, 4.4, 8.396], [-1.877, 4.345, 8.586], [-4.239, 4.311, 9.77], [0.895, 4.389, 10.712], [-0.451, 6.608, 11.426], [0.187, 2.001, 11.489], [1.946, 4.568, 12.306], [2.051, 6.492, 12.335], [2.03, 4.367, 14.137], [2.065, 6.646, 14.355], [2.064, 2.266, 14.395], [-0.025, 2.2, 14.402], [-0.226, 6.614, 14.416], [-0.151, 4.412, 14.442], [4.244, 4.408, 14.46], [-2.304, 4.541, 14.533], [2.042, 4.391, 16.534], [-2.329, 4.366, 16.538], [-0.09, 6.612, 16.559], [-0.127, 2.243, 16.56], [2.077, 2.224, 16.697], [-0.119, 4.431, 16.718], [4.202, 4.426, 16.721], [2.075, 6.544, 16.764], [-2.309, 4.408, 18.489], [-0.134, 2.227, 18.511], [-0.117, 6.594, 18.51], [2.06, 4.419, 18.52], [-0.129, 4.406, 19.743], [2.06, 2.219, 19.738], [2.061, 6.595, 19.75], [4.25, 4.406, 19.744], [-2.308, 4.407, 21.479], [-0.123, 2.222, 21.48], [-0.124, 6.592, 21.479], [2.061, 4.406, 21.478], [-0.123, 4.405, 21.751], [2.061, 2.221, 21.75], [2.061, 6.589, 21.754], [4.245, 4.405, 21.752], [-2.31, 4.408, 23.759], [-0.125, 2.223, 23.769], [-0.126, 6.592, 23.769], [2.06, 4.408, 23.772], [-0.124, 4.409, 24.041], [2.06, 2.225, 24.041], [2.061, 6.594, 24.041], [4.246, 4.409, 24.039], [-2.313, 4.411, 25.76], [-0.123, 2.221, 25.776], [-0.123, 6.6, 25.776], [2.067, 4.411, 25.785], [-0.141, 4.408, 26.993], [2.064, 2.21, 27.01], [2.064, 6.606, 27.011], [4.255, 4.408, 27.014]]}, "structure_relaxed_in_r2scan": {"lattice_angstrom": [[4.37, 4.37, 0.0], [-4.37, 4.37, 0.0], [-0.339, 2.13, 44.763]], "species": ["Nb", "Nb", "Nb", "Nb", "N", "N", "N", "N", "Nb", "Nb", "Nb", "N", "N", "Nb", "N", "N", "N", "Al", "Al", "Sb", "Sb", "Al", "Al", "Sb", "Sb", "Al", "Al", "Sb", "Sb", "Al", "Al", "Sb", "Sb", "Al", "Al", "Sb", "Sb", "Al", "Al", "Sb", "Sb", "Al", "Al", "Sb", "Sb", "Al", "Al", "Sb", "Sb", "N", "Al", "Nb", "N", "N", "Nb", "Nb", "N", "N", "Nb", "N", "N", "N", "N", "Nb", "Nb", "Nb", "Nb", "Cr", "Cr", "Cr", "Cr", "Cr", "Cr", "Cr", "Cr", "Nb", "Nb", "Nb", "Nb", "N", "N", "N", "N", "N", "N", "N", "N", "Nb", "Nb", "Nb", "Nb", "Cr", "Cr", "Cr", "Cr", "Cr", "Cr", "Cr", "Cr"], "cartesian_positions_angstrom": [[-1.96, 2.182, -16.17], [-2.036, 6.553, -16.022], [-4.176, 4.397, -16.137], [0.194, 4.339, -16.137], [0.253, 6.553, -15.951], [0.166, 2.183, -15.939], [-1.998, 4.327, -15.935], [2.372, 4.408, -15.933], [0.037, 6.552, -13.937], [2.395, 4.159, -13.884], [-1.976, 4.576, -13.885], [0.219, 4.386, -13.855], [-4.152, 4.349, -13.855], [0.386, 2.182, -13.671], [-2.059, 2.183, -13.565], [-1.822, 6.552, -12.932], [0.099, 2.183, -11.745], [-1.686, 2.183, -11.657], [1.811, 2.183, -11.19], [-2.194, 4.254, -10.012], [2.176, 4.482, -10.012], [-0.01, 4.376, -8.479], [-0.01, 8.732, -8.479], [0.018, 2.184, -6.957], [-0.019, 6.554, -6.944], [-2.185, 2.185, -5.408], [2.185, 2.185, -5.408], [-2.185, 4.37, -3.863], [2.185, 4.37, -3.863], [0.0, 0.0, -2.318], [0.0, 4.37, -2.318], [0.0, 2.185, -0.772], [0.0, 6.555, -0.772], [2.185, 6.555, 0.772], [2.185, 2.185, 0.772], [-2.185, 4.37, 2.318], [2.185, 4.37, 2.318], [0.0, 0.0, 3.863], [0.0, 4.37, 3.863], [0.0, 2.185, 5.408], [0.0, 6.555, 5.408], [-2.181, 2.288, 6.94], [2.185, 2.101, 6.968], [2.232, 4.401, 8.358], [-1.877, 4.361, 8.589], [-4.253, 4.342, 9.735], [0.818, 4.411, 10.607], [-0.437, 6.647, 11.353], [0.11, 2.039, 11.415], [1.883, 4.555, 12.216], [2.018, 6.446, 12.274], [1.976, 4.293, 14.017], [2.043, 6.53, 14.284], [2.036, 2.169, 14.313], [-0.0, 2.047, 14.31], [-0.298, 6.528, 14.298], [-0.165, 4.298, 14.413], [4.184, 4.286, 14.395], [-2.328, 4.397, 14.456], [2.027, 4.296, 16.464], [-2.336, 4.248, 16.487], [-0.115, 6.478, 16.488], [-0.18, 2.119, 16.504], [2.038, 2.152, 16.588], [-0.111, 4.296, 16.71], [4.161, 4.294, 16.695], [2.04, 6.418, 16.722], [-2.34, 4.315, 18.436], [-0.164, 2.119, 18.465], [-0.144, 6.488, 18.461], [2.036, 4.308, 18.469], [-0.158, 4.308, 19.632], [2.035, 2.111, 19.615], [2.029, 6.503, 19.631], [4.219, 4.311, 19.631], [-2.339, 4.312, 21.385], [-0.154, 2.124, 21.387], [-0.151, 6.496, 21.388], [2.033, 4.312, 21.384], [-0.148, 4.31, 21.638], [2.032, 2.128, 21.63], [2.031, 6.493, 21.643], [4.214, 4.309, 21.638], [-2.337, 4.312, 23.663], [-0.151, 2.123, 23.673], [-0.154, 6.497, 23.673], [2.033, 4.309, 23.677], [-0.15, 4.311, 23.923], [2.033, 2.128, 23.93], [2.034, 6.493, 23.928], [4.212, 4.31, 23.93], [-2.339, 4.312, 25.676], [-0.15, 2.119, 25.679], [-0.152, 6.504, 25.679], [2.027, 4.312, 25.7], [-0.188, 4.312, 26.837], [2.042, 2.11, 26.853], [2.041, 6.516, 26.854], [4.238, 4.312, 26.856]]}}], "notes_on_the_results": {"notes": ["the chemical potentials given are in the middle of the range that the two crystals allow; the search could add or remove atoms at those, as if from a reservoir, and the interface energy includes what that gained; had the two crystals been their only source, with pure elements left over, the same cells would give about 2.6 J/m², or less if those elements reacted in turn", "at hole barriers under 0.00 eV the Fermi level is inside r²SCAN's own valence band, whose holes may hold the barrier up"]}, "run_times": ["structure search with the learned potential PET-MAD, 2 runs (99 to 212 atoms): 619 to 879 s each on 16 vCPUs (AMD EPYC).", "r²SCAN relaxation in our DFT code (99 atoms): 146 s on 16 vCPUs (Intel Xeon).", "r²SCAN single point in our DFT code (99 atoms): 197 s on 16 vCPUs (AMD EPYC)."]}